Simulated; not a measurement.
{"material": "amorphous Si₈₅B₈Zr₇ oxynitride with 37% N", "family": "silicate glasses and oxynitrides", "design": {"base": "Si", "second": "B", "second_percent": 8, "third": "Zr", "third_percent": 7, "fourth": null, "fourth_percent": 0, "nitrogen": 37}, "nominal_atomic_percent": {"B": 3.01, "N": 23.06, "O": 39.26, "Si": 32.03, "Zr": 2.64}, "method": "One cell of this glass, which learned potentials quenched from the melt and DFT then relaxed. One cell's values scatter about the glass's. Springs kept the hot anions from pairing. So fast a quench leaves more disorder than a real glass has, and the composition may really crystallise or unmix. VASP then calculated the cells in r²SCAN+rVV10 at one k-point, without spin. A cell counts as relaxed if no force is over 0.15 eV/Å. A learned potential proposes how the ions follow a strain or a field, and directions in which it slides are pinned. That can leave one cell's modulus a fifth too high. The moduli are Voigt's averages, an upper bound. Neighbours are counted within 1.32 times the cation's usual distance to its three nearest anions, and their means are over the cations. The mean bond length averages each kind of bond's median. The formation energy is from the elements' crystals and molecules, whose runs had their own cutoff and k-meshes, with no correction. The electrons' responses are plain r²SCAN's. The spectrum is of independent electrons on a finer mesh, with the empty bands raised by HSE06's shift. Tauc's line is fitted where α is 30,000 to 200,000 per cm, and no gap is given where it ends well below the cells' lowest transitions. The index is at 633 nm, from ε∞ in a finite field, with that spectrum's dispersion.", "check_against_measurements": {"summary": "Against measurements on dense films and bulk glasses of oxides and oxynitrides, this method's mean error, and its root-mean-square error in a change, were: density 1% low and 5% (45 cases); Young's modulus 18% low and 21% (29 cases); index 1% high and 3% (34 cases); dielectric constant κ 3% low and 37% (76 cases); Tauc gap 13% low and 23% (31 cases, and 1 with no value). Over amorphous materials of all sorts, they were 1% high and 2% for 50 bond lengths, and 1% high and 13% for 53 coordination numbers. No formation energy or thermal conductivity was compared.", "properties": {"density": {"bar": "met", "least_change_taken_as_resolved": "12%"}, "Young's modulus": {"bar": "missed, with an error in a change of 21% (23% among films), against a bar of 11% and 64% for predicting no change", "least_change_taken_as_resolved": "26%"}, "refractive index": {"bar": "missed, with an error in a change of 4.1% among films, against a bar of 3.5% and 19% for predicting no change", "least_change_taken_as_resolved": "7%"}, "dielectric constant κ": {"bar": "missed, with an error in a change of 37% (45% among films), against a bar of 15% and 90% for predicting no change", "least_change_taken_as_resolved": "57%"}, "Tauc gap": {"bar": "missed, with an error in a change of 23%, against a bar of 9% and 39% for predicting no change", "least_change_taken_as_resolved": "26%"}, "mean bond length": {"bar": "missed, with an error in a change of 2.7% among films, against a bar of 2% and 22% for predicting no change", "least_change_taken_as_resolved": "4%"}, "mean coordination number": {"bar": "missed, with an error in a change of 13% (15% among films), against a bar of 10% and 69% for predicting no change", "least_change_taken_as_resolved": "17%"}}}, "caution": "Some of these results are doubtful; see the notes after them.", "atoms_in_the_cell": {"B": 3, "N": 23, "O": 40, "Si": 33, "Zr": 2}, "density_g_per_cm3": 2.719, "youngs_modulus_gpa": 122.372, "mean_coordination": 3.947, "mean_bond_length_angstrom": 1.687, "formation_energy_ev_per_atom": -2.19, "bulk_modulus_gpa": 84.134, "shear_modulus_gpa": 48.653, "failures": [], "structure_from_the_learned_potential": {"cubic_cell_side_angstrom": 10.892, "positions_angstrom": {"B": [[9.993, 8.561, 9.847], [9.72, 6.152, 2.703], [8.986, 7.101, 7.889]], "N": [[3.382, 8.789, 2.762], [9.84, 8.774, 0.406], [4.374, 8.626, 0.209], [9.021, 1.718, 10.106], [8.898, 8.015, 9.061], [2.743, 9.837, 8.651], [10.4, 7.221, 2.723], [7.15, 9.353, 0.076], [2.622, 10.654, 0.523], [6.09, 2.814, 6.358], [1.081, 10.84, 7.173], [8.324, 2.954, 8.102], [10.746, 2.588, 6.307], [10.694, 3.748, 9.378], [4.624, 1.49, 4.555], [5.62, 10.695, 6.737], [2.417, 0.514, 3.098], [3.692, 6.143, 1.568], [0.115, 3.265, 3.312], [1.795, 1.49, 9.389], [1.553, 2.798, 0.558], [0.01, 0.693, 4.668], [4.961, 10.723, 9.794]], "O": [[6.965, 5.17, 5.784], [2.911, 3.294, 2.831], [6.311, 8.796, 8.507], [7.493, 7.118, 4.277], [9.023, 5.056, 2.653], [3.172, 6.239, 7.62], [6.8, 6.83, 10.265], [5.763, 4.109, 3.666], [8.174, 3.237, 4.253], [1.446, 9.278, 4.623], [7.285, 0.329, 8.714], [1.426, 7.716, 0.975], [8.14, 7.35, 6.847], [1.118, 5.46, 6.226], [2.153, 6.032, 10.134], [6.616, 4.923, 8.484], [9.071, 2.627, 1.681], [6.274, 9.472, 4.296], [5.745, 7.742, 6.101], [8.582, 0.17, 1.484], [5.042, 10.687, 1.713], [4.416, 2.794, 0.694], [2.791, 7.058, 5.003], [5.8, 2.61, 9.104], [2.091, 2.446, 4.988], [0.075, 0.75, 0.722], [9.416, 0.478, 7.367], [0.246, 8.962, 9.217], [8.126, 8.848, 2.54], [6.038, 4.494, 0.217], [0.319, 9.777, 2.444], [3.622, 1.417, 7.258], [4.149, 4.53, 9.506], [1.242, 5.127, 1.649], [9.737, 5.989, 7.854], [3.852, 9.378, 5.397], [5.798, 7.616, 2.351], [8.435, 4.624, 10.381], [1.967, 4.036, 8.471], [1.326, 7.989, 7.048]], "Si": [[0.087, 8.37, 1.664], [5.576, 9.947, 0.324], [8.463, 9.501, 1.122], [2.878, 8.575, 4.401], [1.577, 1.062, 0.178], [7.055, 6.803, 5.801], [9.27, 3.477, 3.035], [0.973, 10.533, 3.719], [10.714, 0.834, 6.44], [6.885, 8.298, 3.361], [7.014, 5.288, 10.027], [1.252, 9.302, 7.983], [1.377, 3.573, 2.08], [4.946, 1.382, 6.176], [9.453, 1.306, 0.788], [5.035, 3.423, 10.259], [3.407, 10.404, 2.06], [9.111, 3.359, 9.625], [3.162, 1.823, 3.957], [1.287, 3.092, 9.723], [6.725, 3.758, 4.965], [5.43, 9.323, 5.687], [4.297, 7.756, 1.711], [3.491, 9.822, 10.152], [2.113, 6.256, 0.859], [8.548, 1.245, 8.502], [0.497, 2.376, 4.743], [5.944, 10.396, 8.399], [6.676, 3.37, 7.89], [2.104, 6.7, 6.438], [7.304, 8.251, 9.656], [2.442, 0.601, 8.043], [2.909, 5.312, 8.9]], "Zr": [[4.641, 4.303, 2.071], [10.823, 4.377, 7.374]]}}, "structure_relaxed_by_dft": {"cubic_cell_side_angstrom": 10.871, "positions_angstrom": {"B": [[9.975, 8.54, 9.833], [9.707, 6.157, 2.699], [8.97, 7.103, 7.881]], "N": [[3.377, 8.773, 2.758], [9.822, 8.757, 0.409], [4.369, 8.621, 0.213], [9.0, 1.711, 10.09], [8.878, 8.008, 9.051], [2.738, 9.812, 8.624], [10.397, 7.222, 2.745], [7.137, 9.351, 0.079], [2.614, 10.63, 0.523], [6.079, 2.804, 6.351], [1.073, 10.811, 7.153], [8.323, 2.956, 8.088], [10.713, 2.578, 6.298], [10.677, 3.749, 9.372], [4.621, 1.507, 4.535], [5.603, 10.672, 6.721], [2.403, 0.518, 3.102], [3.676, 6.129, 1.549], [0.115, 3.272, 3.308], [1.799, 1.485, 9.364], [1.564, 2.791, 0.552], [0.002, 0.694, 4.659], [4.949, 10.708, 9.773]], "O": [[6.961, 5.152, 5.795], [2.903, 3.289, 2.822], [6.287, 8.775, 8.49], [7.482, 7.094, 4.275], [9.005, 5.061, 2.645], [3.192, 6.204, 7.575], [6.78, 6.824, 10.262], [5.756, 4.118, 3.667], [8.167, 3.236, 4.246], [1.433, 9.253, 4.618], [7.267, 0.329, 8.693], [1.424, 7.705, 0.953], [8.122, 7.34, 6.838], [1.11, 5.433, 6.19], [2.153, 6.026, 10.084], [6.606, 4.92, 8.474], [9.051, 2.643, 1.667], [6.251, 9.448, 4.284], [5.718, 7.715, 6.087], [8.559, 0.177, 1.499], [5.034, 10.682, 1.719], [4.402, 2.769, 0.698], [2.796, 7.028, 4.97], [5.805, 2.595, 9.086], [2.087, 2.452, 4.987], [0.076, 0.761, 0.734], [9.39, 0.462, 7.354], [0.254, 8.925, 9.196], [8.115, 8.826, 2.544], [6.021, 4.476, 0.226], [0.326, 9.761, 2.433], [3.616, 1.418, 7.239], [4.146, 4.506, 9.484], [1.223, 5.118, 1.613], [9.734, 5.996, 7.85], [3.831, 9.359, 5.394], [5.789, 7.59, 2.346], [8.419, 4.624, 10.376], [1.958, 4.025, 8.437], [1.341, 7.953, 7.031]], "Si": [[0.092, 8.351, 1.664], [5.566, 9.945, 0.329], [8.448, 9.484, 1.128], [2.866, 8.555, 4.388], [1.577, 1.057, 0.177], [7.038, 6.784, 5.799], [9.255, 3.482, 3.027], [0.965, 10.513, 3.714], [10.679, 0.829, 6.422], [6.873, 8.272, 3.358], [6.995, 5.283, 10.021], [1.25, 9.272, 7.958], [1.371, 3.572, 2.07], [4.934, 1.379, 6.153], [9.428, 1.307, 0.792], [5.025, 3.393, 10.24], [3.395, 10.388, 2.063], [9.095, 3.357, 9.623], [3.154, 1.835, 3.946], [1.283, 3.081, 9.703], [6.711, 3.745, 4.963], [5.412, 9.301, 5.678], [4.288, 7.737, 1.701], [3.484, 9.806, 10.126], [2.106, 6.244, 0.834], [8.531, 1.243, 8.489], [0.493, 2.379, 4.74], [5.924, 10.379, 8.381], [6.675, 3.369, 7.871], [2.11, 6.666, 6.405], [7.282, 8.243, 9.643], [2.435, 0.594, 8.016], [2.915, 5.289, 8.863]], "Zr": [[4.636, 4.298, 2.065], [10.797, 4.371, 7.368]]}}, "notes_on_the_results": {"known_limit": "Over the 6 cells of amorphous Si₈₅B₈Zr₇ oxynitride with 37% N, 3 of the 18 B atoms have only two neighbours. The learned potential's fast quench often leaves such atoms, so boron's coordination here, and the properties that depend on it, needn't be a real glass's."}, "run_times": ["melt and quench on the learned potential PET-MAD-S 1.6 (with VASP's single points, to correct its pressure), 6 runs (98 to 101 atoms): 6,243 to 6,964 s each on 4 vCPUs (AMD EPYC).", "r²SCAN+rVV10 relaxation in VASP, 6 runs (98 to 101 atoms): 185 to 614 s each on 16 vCPUs (AMD EPYC, Intel Xeon).", "r²SCAN response to a field in VASP, 4 runs (98 to 101 atoms): 1,007 to 1,824 s each on 16 vCPUs (AMD EPYC, Intel Xeon).", "r²SCAN+rVV10 force constants in VASP, 4 runs (98 to 101 atoms): 478 to 560 s each on 16 vCPUs (AMD EPYC, Intel Xeon).", "r²SCAN+rVV10 elastic constants in VASP, 6 runs (98 to 101 atoms): 780 to 989 s each on 16 vCPUs (AMD EPYC, Intel Xeon).", "HSE06 levels in VASP, 4 runs (98 to 101 atoms): 125 to 198 s each on 16 vCPUs (AMD EPYC).", "r²SCAN optical spectrum in VASP, 4 runs (98 to 101 atoms): 435 to 600 s each on 16 vCPUs (AMD EPYC, Intel Xeon).", "r²SCAN response to a field in VASP (again, by damped steps, as the Born charges had missed their sum rule) (98 atoms): 3,623 s on 16 vCPUs (AMD EPYC)."]}